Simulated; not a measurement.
{"property": "adsorption energy", "adsorbate": "AlMe3", "adsorbate_name": "trimethylaluminium", "adsorbate_formula": "C3H9Al", "surface": "a free monolayer of MoS₂", "series": ["Adsorption of the methylaluminium chlorides on a free monolayer of MoS₂, changing the number of Cl", "Adsorption of compounds of Al on a free monolayer of MoS₂, changing the ligands", "Adsorption of the compounds MMe3 on a free monolayer of MoS₂, changing the central atom M", "Adsorption of AlMe3 on layered materials, changing the material"], "definition": "The energy of the slab with one adsorbate, less those of the relaxed clean slab and the free adsorbate, so that a negative one means binding. It has no zero-point, thermal or spin–orbit term.", "method": "Plane-wave PAW DFT, with a dipole correction and Gaussian smearing of 0.01 eV, extrapolated to none. r²SCAN+rVV10 relaxed the slabs at a cutoff of 570 eV with a shifted 2×2 mesh. rev-vdW-DF2, RPBE-D3, HSE06-D3 and ωB97M-V are self-consistent single points on those structures, at 510 eV (570 for ωB97M-V). D3 is the dftd3 library's, with zero damping for RPBE and Becke–Johnson damping for HSE06. The free adsorbate is in a box, at Γ, relaxed from a conformer that the learned potential OrbMol chose. The DFT code's cutoffs are the middle of a smooth edge, and its single points have its search for lower electronic states. The slab's runs have no spin, and that with the adsorbate was tested for a magnetic state.", "slab": "The sheet has the bulk crystal's lattice, and one atom is held so that it can't drift. Its cell has 32 S and 16 Mo, and one adsorbate on one side, which is 0.72 per nm².", "search": "The learned potential PET-MAD with D3 and another learned potential proposed poses from 240 starts and 72 further moves. DFT took a few steps in 10 trials, and went on to relax 3. The search was for the whole molecule, and didn't look for its reactions, whose products may lie much lower. Starts were put in contact, so a barrier may lie between the gas and a structure here.", "known_errors": "Against 9 measured energies of hydrocarbons, N₂ and CO on graphite or graphene, r²SCAN+rVV10 passed our check. It missed them by 0.01 eV on average (3% of their mean), and changes between like cases by 0.02 eV (7%). The other methods' errors in the energies were 6% in rev-vdW-DF2 and 6% in RPBE-D3. None of those adsorbates had Al, so this case counts as unchecked. In 76 adsorptions of molecules on silicon and, less often, its oxide and nitride, mostly weak ones, the mean differences from our values corrected to CCSD(T) were 8% (0.05 eV) for r²SCAN+rVV10, 10% for rev-vdW-DF2, 12% for ωB97M-V, 15% for RPBE-D3 and 17% for HSE06-D3. In 70 random cases, two searches that were at least as thorough as this one differed by over 0.05 eV in five (by up to 1.2 eV, or about 50%), and in a sixth only one of them found a minimum with the molecule whole. So a lower structure is missed in a few per cent or more. In 25 cases, 1.3 to 2 times the area moved the energy by 0.02 eV on average (1%), and 0.19 at most. In 27 cases on nine crystalline faces, a slab half as thick again moved it by 0.01 eV on average (1%) and 0.08 at most, but on rutile TiO₂(110) the thickness moved it by up to 0.3 eV (12%).", "notes": ["The energies count from a single molecule, but its vapour can be largely dimers or larger clusters, from which it would bind less strongly."], "adsorption_energy_eV": {"r²SCAN+rVV10": -0.54, "rev-vdW-DF2": -0.51, "RPBE-D3": -0.59, "HSE06-D3": -0.78, "ωB97M-V": -0.61}, "agreement": "The 5 functionals agree on the sign. They span 0.27 eV, or 50% of r²SCAN+rVV10's value.", "the_same_from_half_of_Al2Me6_eV": {"r²SCAN+rVV10": 0.02, "rev-vdW-DF2": -0.07, "RPBE-D3": -0.18, "HSE06-D3": -0.25, "ωB97M-V": -0.13}, "log10_of_the_desorption_rate_per_s": {"about": "Only an estimate, which takes the binding energy for the barrier. Its prefactor of 1e16 per second is assumed, and could be off by two or three powers of ten. Each 0.1 eV of error in the energy is about another, and r²SCAN+rVV10 mostly binds too strongly, so the true rate is probably higher, and may lie outside the range. A reaction may come first.", "150 °C": {"r²SCAN+rVV10": 10, "range_over_the_functionals": [7, 10]}, "300 °C": {"r²SCAN+rVV10": 11, "range_over_the_functionals": [9, 12]}}, "in_r²SCAN+rVV10": {"geometry": {"about": "A bond here is a distance within 0.4 Å of the sum of two covalent radii, or 0.3 Å with H, and a partial one within about 0.7 Å.", "binding": "Its Al is near enough to the surface's S for a long or partial bond.", "bonds_to_the_surface": {"adsorbate Al (which had bonds to 3 C) to surface S (which had bonds to 3 Mo)": {"ang": [2.8], "bond_index_ICOBI": [0.27]}}, "height_of_its_lowest_Al_over_the_outermost_S_ang": 2.82, "angles_free_and_adsorbed_deg": {"at its bonded Al": [[120.0, 120.0, 120.0], [117.4, 117.6, 117.7]]}, "largest_move_in_the_slab_but_for_H_ang": {"S": 0.02}, "shortest_distance_to_its_periodic_images_ang": 8.19}, "parts_of_the_energy_eV": {"straining_the_slab": 0.01, "straining_the_adsorbate": 0.11, "joining_the_two_in_those_shapes": -0.66}, "rVV10's_term_within_the_whole_eV": -0.34, "bader_charges_e": {"net_on_the_adsorbate's_atoms": 0.02, "at_its_closest_bonds_before_and_after": {"adsorbate Al (which had bonds to 3 C)": [2.35, 2.35], "surface S (which had bonds to 3 Mo)": [-0.66, -0.79]}}, "dipole_of_the_free_adsorbate_debye": 0.0, "shift_of_the_vacuum_level_on_adsorption_eV": 0.24, "structure": {"about": "In Å, from the slab's nearest atom, with z along the outward normal.", "cell_ang": [[12.693, 0.0, 0.0], [-6.346, 10.992, 0.0], [0.0, 0.0, 24.0]], "adsorbate": ["Al 0.00 0.00 2.80", "C -1.13 -1.57 3.11", "H -1.27 -1.63 4.20", "H -0.69 -2.52 2.80", "H -2.14 -1.51 2.68", "C -0.79 1.77 3.11", "H -1.84 1.86 2.80", "H -0.24 2.61 2.68", "H -0.77 1.92 4.20", "C 1.93 -0.19 3.11", "H 2.53 0.67 2.80", "H 2.05 -0.27 4.20", "H 2.38 -1.09 2.68"], "nearest_atoms_of_the_slab": ["S 0.00 0.00 0.00", "S 3.19 0.00 -0.03", "S -1.59 -2.76 -0.03", "S -1.59 2.76 -0.03", "S -3.18 0.00 -0.01", "S 1.59 2.75 -0.01", "S 1.59 -2.75 -0.01", "S 0.00 5.50 -0.02", "S -4.76 -2.75 -0.02", "S 4.76 -2.75 -0.02"]}}, "orbital_levels_from_the_vacuum_eV": {"about": "A thin slab's edges differ from a thick crystal's, and may be those of either face. An empty level within 1.2 eV of the vacuum is left out.", "r²SCAN+rVV10": {"clean_slab_over_the_whole_zone": {"highest_filled": -6.16, "lowest_empty": -4.4}, "free_adsorbate": {"highest_filled": -6.51}, "clean_slab_on_the_mesh": {"highest_filled": -6.19, "lowest_empty": -4.34}, "with_the_adsorbate_on_the_mesh": {"highest_filled": -6.4, "lowest_empty": -4.58, "shares_of_those_on_the_adsorbate": [0.06, 0.0]}}, "HSE06": {"clean_slab_over_the_whole_zone": {"highest_filled": -6.38, "lowest_empty": -4.23}, "free_adsorbate": {"highest_filled": -7.15}, "clean_slab_on_the_mesh": {"highest_filled": -6.44, "lowest_empty": -4.16}, "with_the_adsorbate_on_the_mesh": {"highest_filled": -6.7, "lowest_empty": -4.43, "shares_of_those_on_the_adsorbate": [0.01, 0.0]}}}, "runs_below": "They are those on the slab with its adsorbate, and any that ran out of memory. The references' had like inputs, and are left out with their warnings. The first steps were stopped after six on purpose, which the DFT code can call a failure.", "run_times": ["relaxations with a learned potential, and not DFT, 2 runs (61 atoms): 2 to 31 s each on one shared H100.", "anneals by molecular dynamics, and relaxations with a learned potential, and not DFT (61 atoms): 29 s on one shared H100.", "search for poses with the learned potential PET-MAD-S 1.6.0 and D3 (61 atoms): 438 s on 16 vCPUs (Intel Xeon).", "r²SCAN+rVV10 first steps from several poses in the DFT code, 3 runs (61 atoms): 162 to 369 s each on 8 vCPUs (AMD EPYC).", "r²SCAN+rVV10 relaxation, 2 runs (61 atoms): 37 s each on 8 vCPUs (AMD EPYC).", "r²SCAN+rVV10 single point, 2 runs (61 atoms): 393 to 477 s each on 8 vCPUs (AMD EPYC).", "rev-vdW-DF2 and RPBE single points (61 atoms): 41 s on 8 vCPUs (AMD EPYC).", "HSE06 single point (61 atoms): 21 s on one H200.", "ωB97M-V single point (61 atoms): 40 s on one H100.", "run in the DFT code that needed more memory: 50 s on 8 vCPUs (AMD EPYC)."]}